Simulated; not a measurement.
{"title": "The resistivity that Ni5Al3's own point defects add", "method": "Plane-wave PAW DFT, at 570 eV with a Fermi–Dirac smearing of 0.1 eV. In a small cell of 64 sites, r²SCAN relaxed each defect from one or more shaken starts with no symmetry, and the lowest end was searched for lower electronic and magnetic states in each functional but LAK, which is run without spin, and only where r²SCAN finds no moment. A moment that gains under 0.01 eV is dropped. That form, and up to two within 0.2 eV of it, were then relaxed with their symmetry held in a large cell of 192 sites at the crystal's own lattice, which chose between them. The resistivity is that of a lone defect in the infinite metal, to all orders in the large cell's self-consistent potential (on 4×4×4 k-points), and is averaged over its equivalent sites and orientations. One at.% is one defect for each 100 of the crystal's atoms. For each self-interstitial (Al and Ni), one further start was the lowest form of our separate search, in which a learned potential proposed forms and DFT relaxed them. Its end was ranked in the large cell too, and is taken if it's lower by about 0.02 eV or more. PBEsol, RPBE and LAK take the same structure, scaled to their own volume of the crystal. It's the cold, dilute limit, with no phonons, clusters or Kondo effect, and with no spin–orbit coupling unless that is named.", "our tests": "In our r²SCAN tests on about ten symmetric defects in six good metals, a denser mesh or a smearing of 0.04 eV changed the resistivity by at most 2%, and a cell of half the size by at most 4% (or 5% for one very weak scatterer). On 28 impurities' places, about twice as many fresh starts of the same kinds found nothing lower by more than about 0.01 eV, but other kinds of start often did. The functionals' spread is no bound on the error.", "lab check": "This method passed its lab check on elemental metals. The main method differed from the measured residual resistivities of 67 solutes and vacancies, in 12 elemental metals, by 30% on average, where our limit for passing is 35%. The 6 vacancies were off by a factor of 1.6 on average (5 too high), and the 12 solutes in cobalt by a factor of 1.6 on average (11 too low). The worst was a magnetic solute, too low by a factor of 4.9 in r²SCAN, but within a quarter in three other functionals. The main method differed from 6 less certain values, among them Ru's only two, by a factor of 2.3 on average. We found no measurement for Rh, Ir or a compound.", "host": {"formula": "Ni5Al3", "structure": "space group Cmmm", "space group": "Cmmm (65)", "a, b and c in r²SCAN, Å": [6.561, 7.413, 3.732]}, "defects": [{"defect": "Al as an extra atom that has pushed Ni off its site", "the added resistivity in the dilute limit, in µΩ·cm per at.%, as a mean over directions": {"r²SCAN": 48.1, "PBEsol": 46.5, "RPBE": 46.9, "LAK": 51.8}, "the methods' range, as % of their mean": 11, "that resistivity along each axis, in r²SCAN": {"a": 36.0, "b": 71.3, "c": 36.9}, "that resistivity from the small cell, in r²SCAN": {"relaxed": 43.6}, "the relaxed defect, in r²SCAN": {"nearest atoms' distances from it, Å (and those of their sites in the perfect crystal)": ["2 Ni at 2.49 (2.41)", "2 Ni at 2.52 (2.54)", "1 Ni at 2.59 (2.60)", "1 Ni at 2.63 (2.61)", "1 Ni at 2.65 (0.13)", "1 Ni at 2.65 (2.47)", "2 Al at 2.67 (2.42)", "2 Al at 2.69 (2.55)", "1 Ni at 2.71 (2.73)", "1 Al at 3.07 (3.19)"], "largest move of a host atom, Å": 2.77, "swelling of the crystal at a fixed number of sites, Å³, from the stress": 23.4}, "search": {"starts": 6, "of which ended in this form": 1, "next lowest ends, in r²SCAN": [{"eV higher, in the large cell": 0.62, "nearest atoms": {"Ni": 5, "Al": 1}, "shortest distance, Å": 2.03}, {"eV higher, in the large cell": 0.91, "nearest atoms": {"Ni": 9, "Al": 4}, "shortest distance, Å": 2.48}, {"eV higher, in the small cell": 1.36, "nearest atoms": {"Ni": 6, "Al": 2}, "shortest distance, Å": 2.05}]}, "doubts": ["Some of these results are doubtful; see the notes after them."], "notes_on_the_results": {"doubts": ["A host atom has moved 2.77 Å from its site, so the method is less reliable for it.", "Its r²SCAN energy of formation is about 0.5 eV lower than in the small cell, and so may not have converged.", "Even the large cell's outer half moves by 0.04 Å (rms), where under 0.01 is usual, so the defect's resistivity and energy may depend on the cell."]}}, {"defect": "Ni begun between the sites, with a host atom displaced", "the added resistivity in the dilute limit, in µΩ·cm per at.%, as a mean over directions": {"r²SCAN": 24.3, "PBEsol": 23.7, "RPBE": 24.0, "LAK": 26.2}, "the methods' range, as % of their mean": 10, "that resistivity along each axis, in r²SCAN": {"a": 19.5, "b": 36.4, "c": 17.0}, "that resistivity from the small cell, in r²SCAN": {"relaxed": 21.2}, "the relaxed defect, in r²SCAN": {"nearest atoms' distances from it, Å (and those of their sites in the perfect crystal)": ["1 Ni at 2.06 (1.03)", "1 Al at 2.17 (1.82)", "1 Al at 2.20 (1.88)", "2 Ni at 2.25 (2.04)", "2 Al at 2.49 (2.61)"], "largest move of a host atom, Å": 1.03, "swelling of the crystal at a fixed number of sites, Å³, from the stress": 19.2}, "search": {"starts": 9, "of which ended in this form": 2, "next lowest ends, in r²SCAN": [{"eV higher, in the large cell": 0.12, "nearest atoms": {"Ni": 3, "Al": 4}, "shortest distance, Å": 2.05}, {"eV higher, in the small cell": 0.5, "nearest atoms": {"Ni": 4, "Al": 1}, "shortest distance, Å": 2.01}, {"eV higher, in the small cell": 0.6, "nearest atoms": {"Al": 3, "Ni": 3}, "shortest distance, Å": 2.04}]}, "doubts": ["Some of these results are doubtful; see the notes after them."], "notes_on_the_results": {"doubts": ["A host atom has moved 1.03 Å from its site, so the name says only how the defect began, and the method is less reliable for it.", "Its r²SCAN energy of formation is about 0.4 eV lower than in the small cell, and so may not have converged."]}}, {"defect": "a vacancy on the Al site 2b", "the added resistivity in the dilute limit, in µΩ·cm per at.%, as a mean over directions": {"r²SCAN": 12.7, "PBEsol": 12.3, "RPBE": 12.6, "LAK": 13.3}, "the methods' range, as % of their mean": 8, "that resistivity along each axis, in r²SCAN": {"a": 9.06, "b": 19.0, "c": 9.93}, "that resistivity from the small cell, in r²SCAN": {"relaxed": 12.3, "with the host's atoms left on their sites": 12.4}, "the relaxed defect, in r²SCAN": {"nearest atoms' distances from the empty site, Å (and those of their sites in the perfect crystal)": ["4 Ni at 2.28 (2.37)", "4 Ni at 2.44 (2.47)", "4 Al at 2.73 (2.78)"], "largest move of a host atom, Å": 0.11, "swelling of the crystal at a fixed number of sites, Å³, from the stress": -7.6}, "search": {"starts": 1}}, {"defect": "a vacancy on the Al site 4j", "the added resistivity in the dilute limit, in µΩ·cm per at.%, as a mean over directions": {"r²SCAN": 12.1, "PBEsol": 11.6, "RPBE": 12.1, "LAK": 12.6}, "the methods' range, as % of their mean": 8, "that resistivity along each axis, in r²SCAN": {"a": 9.32, "b": 16.8, "c": 10.1}, "that resistivity from the small cell, in r²SCAN": {"relaxed": 12.5, "with the host's atoms left on their sites": 12.4}, "the relaxed defect, in r²SCAN": {"nearest atoms' distances from the empty site, Å (and those of their sites in the perfect crystal)": ["2 Ni at 2.33 (2.44)", "2 Ni at 2.45 (2.48)", "4 Ni at 2.46 (2.49)", "2 Ni at 2.55 (2.54)", "2 Al at 2.71 (2.78)"], "largest move of a host atom, Å": 0.11, "swelling of the crystal at a fixed number of sites, Å³, from the stress": -6.3}, "search": {"starts": 1}}, {"defect": "a vacancy on the Ni site 2a", "the added resistivity in the dilute limit, in µΩ·cm per at.%, as a mean over directions": {"r²SCAN": 13.6, "PBEsol": 12.4, "RPBE": 12.3, "LAK": 15.7}, "the methods' range, as % of their mean": 25, "that resistivity along each axis, in r²SCAN": {"a": 12.2, "b": 15.1, "c": 13.6}, "that resistivity from the small cell, in r²SCAN": {"relaxed": 13.4, "with the host's atoms left on their sites": 12.3}, "the relaxed defect, in r²SCAN": {"nearest atoms' distances from the empty site, Å (and those of their sites in the perfect crystal)": ["4 Al at 2.42 (2.48)", "4 Ni at 2.44 (2.47)", "4 Ni at 2.64 (2.60)"], "largest move of a host atom, Å": 0.06, "swelling of the crystal at a fixed number of sites, Å³, from the stress": -2.5}, "search": {"starts": 1}}, {"defect": "a vacancy on the Ni site 4e", "the added resistivity in the dilute limit, in µΩ·cm per at.%, as a mean over directions": {"r²SCAN": 15.3, "PBEsol": 13.9, "RPBE": 13.8, "LAK": 17.0}, "the methods' range, as % of their mean": 21, "that resistivity along each axis, in r²SCAN": {"a": 10.5, "b": 24.8, "c": 10.5}, "that resistivity from the small cell, in r²SCAN": {"relaxed": 15.6, "with the host's atoms left on their sites": 14.6}, "the relaxed defect, in r²SCAN": {"nearest atoms' distances from the empty site, Å (and those of their sites in the perfect crystal)": ["2 Al at 2.36 (2.47)", "2 Ni at 2.42 (2.47)", "4 Al at 2.43 (2.49)", "4 Ni at 2.72 (2.64)"], "largest move of a host atom, Å": 0.13, "swelling of the crystal at a fixed number of sites, Å³, from the stress": -2.6}, "search": {"starts": 1}}, {"defect": "a vacancy on the Ni site 4h", "the added resistivity in the dilute limit, in µΩ·cm per at.%, as a mean over directions": {"r²SCAN": 18.6, "PBEsol": 17.6, "RPBE": 17.8, "LAK": 19.8}, "the methods' range, as % of their mean": 12, "that resistivity along each axis, in r²SCAN": {"a": 13.8, "b": 27.4, "c": 14.7}, "that resistivity from the small cell, in r²SCAN": {"relaxed": 17.3, "with the host's atoms left on their sites": 14.3}, "the relaxed defect, in r²SCAN": {"nearest atoms' distances from the empty site, Å (and those of their sites in the perfect crystal)": ["2 Al at 2.18 (2.37)", "2 Al at 2.29 (2.44)", "2 Al at 2.53 (2.54)", "2 Ni at 2.57 (2.60)"], "largest move of a host atom, Å": 0.21, "swelling of the crystal at a fixed number of sites, Å³, from the stress": -3.4}, "search": {"starts": 1}}, {"defect": "Al on the Ni site 2a", "the added resistivity in the dilute limit, in µΩ·cm per at.%, as a mean over directions": {"r²SCAN": 22.3, "PBEsol": 22.1, "RPBE": 22.1, "LAK": 22.7}, "the methods' range, as % of their mean": 3, "that resistivity along each axis, in r²SCAN": {"a": 17.7, "b": 27.0, "c": 22.1}, "that resistivity from the small cell, in r²SCAN": {"relaxed": 22.0, "with the host's atoms left on their sites": 25.3}, "the relaxed defect, in r²SCAN": {"nearest atoms' distances from it, Å (and those of their sites in the perfect crystal)": ["4 Ni at 2.43 (2.47)", "4 Ni at 2.59 (2.60)", "4 Al at 2.62 (2.48)"], "largest move of a host atom, Å": 0.14, "swelling of the crystal at a fixed number of sites, Å³, from the stress": 4.3, "Bader charge, e": 1.92}, "search": {"starts": 1}}, {"defect": "Al on the Ni site 4e", "the added resistivity in the dilute limit, in µΩ·cm per at.%, as a mean over directions": {"r²SCAN": 19.8, "PBEsol": 19.3, "RPBE": 19.2, "LAK": 20.3}, "the methods' range, as % of their mean": 6, "that resistivity along each axis, in r²SCAN": {"a": 11.5, "b": 34.3, "c": 13.7}, "that resistivity from the small cell, in r²SCAN": {"relaxed": 18.9, "with the host's atoms left on their sites": 25.2}, "the relaxed defect, in r²SCAN": {"nearest atoms' distances from it, Å (and those of their sites in the perfect crystal)": ["2 Ni at 2.43 (2.47)", "4 Ni at 2.57 (2.64)", "2 Al at 2.62 (2.47)", "4 Al at 2.62 (2.49)"], "largest move of a host atom, Å": 0.15, "swelling of the crystal at a fixed number of sites, Å³, from the stress": 6.1, "Bader charge, e": 1.64}, "search": {"starts": 1}}, {"defect": "Al on the Ni site 4h", "the added resistivity in the dilute limit, in µΩ·cm per at.%, as a mean over directions": {"r²SCAN": 24.5, "PBEsol": 23.4, "RPBE": 23.2, "LAK": 25.8}, "the methods' range, as % of their mean": 11, "that resistivity along each axis, in r²SCAN": {"a": 17.1, "b": 36.7, "c": 19.7}, "that resistivity from the small cell, in r²SCAN": {"relaxed": 24.1, "with the host's atoms left on their sites": 28.3}, "the relaxed defect, in r²SCAN": {"nearest atoms' distances from it, Å (and those of their sites in the perfect crystal)": ["2 Ni at 2.47 (2.50)", "2 Al at 2.53 (2.33)", "4 Ni at 2.57 (2.63)", "2 Al at 2.58 (2.47)", "2 Al at 2.72 (2.63)"], "largest move of a host atom, Å": 0.2, "distance from the site's middle, Å": 0.15, "swelling of the crystal at a fixed number of sites, Å³, from the stress": 6.3}, "search": {"starts": 1}}, {"defect": "Ni on the Al site 2b", "the added resistivity in the dilute limit, in µΩ·cm per at.%, as a mean over directions": {"r²SCAN": 11.4, "PBEsol": 11.2, "RPBE": 11.6, "LAK": 11.8}, "the methods' range, as % of their mean": 5, "that resistivity along each axis, in r²SCAN": {"a": 10.1, "b": 14.7, "c": 9.58}, "that resistivity from the small cell, in r²SCAN": {"relaxed": 11.8, "with the host's atoms left on their sites": 12.2}, "the relaxed defect, in r²SCAN": {"nearest atoms' distances from it, Å (and those of their sites in the perfect crystal)": ["4 Ni at 2.40 (2.37)", "4 Ni at 2.49 (2.47)", "4 Al at 2.67 (2.78)"], "largest move of a host atom, Å": 0.11, "swelling of the crystal at a fixed number of sites, Å³, from the stress": -3.7, "Bader charge, e": -0.35}, "search": {"starts": 1}}, {"defect": "Ni on the Al site 4j", "the added resistivity in the dilute limit, in µΩ·cm per at.%, as a mean over directions": {"r²SCAN": 10.4, "PBEsol": 9.9, "RPBE": 10.1, "LAK": 10.9}, "the methods' range, as % of their mean": 10, "that resistivity along each axis, in r²SCAN": {"a": 7.44, "b": 15.7, "c": 8.04}, "that resistivity from the small cell, in r²SCAN": {"relaxed": 11.0, "with the host's atoms left on their sites": 10.6}, "the relaxed defect, in r²SCAN": {"nearest atoms' distances from it, Å (and those of their sites in the perfect crystal)": ["2 Ni at 2.47 (2.54)", "2 Ni at 2.49 (2.43)", "4 Ni at 2.49 (2.49)", "2 Ni at 2.54 (2.58)", "2 Al at 2.59 (2.69)"], "largest move of a host atom, Å": 0.1, "distance from the site's middle, Å": 0.13, "swelling of the crystal at a fixed number of sites, Å³, from the stress": -2.9, "Bader charge, e": -0.21}, "search": {"starts": 1}}], "off its composition": {"about": "The host's chemical potentials are those of dilute vacancies and antisites (and of any self-interstitials that were calculated) at a low temperature. An excess is held by the commonest of them, as long as that has under 2% of its sites at 400 °C. Near that limit, or near a switch, several defects share it. In our tests the given value was then up to 45% off at that limit, and up to severalfold or more at a switch. No second phase is allowed for, so a real compound may not get that far off its composition.", "energies of formation at the exact composition, eV": {"Al as an extra atom that has pushed Ni off its site": {"r²SCAN": 4.17, "PBEsol": 4.05, "RPBE": 3.7}, "Ni begun between the sites, with a host atom displaced": {"r²SCAN": 3.85, "PBEsol": 3.75, "RPBE": 3.4}, "a vacancy on the Al site 2b": {"r²SCAN": 1.56, "PBEsol": 1.61, "RPBE": 1.37}, "a vacancy on the Al site 4j": {"r²SCAN": 1.95, "PBEsol": 2.07, "RPBE": 1.77}, "a vacancy on the Ni site 2a": {"r²SCAN": 1.44, "PBEsol": 1.46, "RPBE": 1.29}, "a vacancy on the Ni site 4e": {"r²SCAN": 1.23, "PBEsol": 1.19, "RPBE": 1.09}, "a vacancy on the Ni site 4h": {"r²SCAN": 1.09, "PBEsol": 1.03, "RPBE": 0.97}, "Al on the Ni site 2a": {"r²SCAN": 0.45, "PBEsol": 0.46, "RPBE": 0.43}, "Al on the Ni site 4e": {"r²SCAN": 1.37, "PBEsol": 1.32, "RPBE": 1.22}, "Al on the Ni site 4h": {"r²SCAN": 1.59, "PBEsol": 1.54, "RPBE": 1.43}, "Ni on the Al site 2b": {"r²SCAN": 0.45, "PBEsol": 0.46, "RPBE": 0.43}, "Ni on the Al site 4j": {"r²SCAN": 1.02, "PBEsol": 1.04, "RPBE": 0.94}}, "an excess of Ni": {"is held by": {"r²SCAN": "Ni on the Al site 2b", "PBEsol": "Ni on the Al site 2b", "RPBE": "Ni on the Al site 2b"}, "added resistivity in the dilute limit, µΩ·cm for each at.% more Ni": {"r²SCAN": 11.4, "PBEsol": 11.2, "RPBE": 11.6}}, "an excess of Al": {"is held by": {"r²SCAN": "Al on the Ni site 2a", "PBEsol": "Al on the Ni site 2a", "RPBE": "Al on the Ni site 2a"}, "added resistivity in the dilute limit, µΩ·cm for each at.% more Al": {"r²SCAN": 22.3, "PBEsol": 22.1, "RPBE": 22.1}}}, "series": ["The resistivity of compounds for wiring that are off their composition", "The resistivity of self-interstitials in conductors for wiring", "The resistivity of vacancies in conductors for wiring", "The resistivity of antisites in conductors for wiring"], "structures, in r²SCAN": {"crystal": {"primitive vectors, Å": [[0.0, 0.0, 3.7325], [3.2806, -3.7065, 0.0], [3.2806, 3.7065, 0.0]], "atoms, Å": ["Al 3.2806 0 0", "Al 3.2806 -2.067 1.8662", "Al 3.2806 2.067 1.8662", "Ni 0 0 0", "Ni 1.6403 1.8533 0", "Ni 1.6403 -1.8533 0", "Ni 1.8121 0 1.8662", "Ni 4.749 0 1.8662"], "supercell, in primitive vectors": [[-3, 1, -1], [3, 1, -1], [0, -1, -3]]}, "Al as an extra atom that has pushed Ni off its site": {"place in the crystal, Å": [-6.465, 0.0, 0.085], "nearest atoms, from there": ["Al 0 0 0", "Ni 1.459 2.004 -0.26", "Ni 1.459 -2.004 -0.26", "Ni -1.689 1.862 -0.128", "Ni -1.689 -1.862 -0.128", "Ni 1.676 0 -1.976", "Ni -1.93 0 1.793", "Ni 1.668 -1.036 1.778", "Ni 1.668 1.036 1.778", "Al -0.383 1.843 1.889", "Al -0.383 -1.843 1.889", "Al -0.115 1.722 -2.057", "Al -0.115 -1.722 -2.057", "Ni -1.862 0 -1.974", "Al 3.073 0 -0.022", "Al -3.348 0 -0.108", "Ni -0.034 0 3.579", "Al -0.134 3.777 -0.099", "Al -0.134 -3.777 -0.099", "Ni -0.104 0 -3.835", "Al 3.183 -2.07 -1.962", "Al 3.183 2.07 -1.962", "Ni 1.373 3.651 1.783", "Ni 1.373 -3.651 1.783", "Al -3.357 -2.08 1.77", "Al -3.357 2.08 1.77"]}, "Ni begun between the sites, with a host atom displaced": {"place in the crystal, Å": [1.497, 2.675, 1.866], "nearest atoms, from there": ["Ni 0 0 0", "Ni 0 2.059 0", "Al -1.777 -1.253 0", "Al 2.075 -0.72 0", "Ni 0.152 -0.969 2.025", "Ni 0.152 -0.969 -2.025", "Al -1.392 1.029 -1.795", "Al -1.392 1.029 1.795", "Ni 0.316 -2.608 0", "Ni 1.719 1.029 1.791", "Ni 1.719 1.029 -1.791", "Ni -2.964 1.029 0", "Al 2.075 2.778 0", "Ni 0.153 3.027 -2.025", "Ni 0.153 3.027 2.025", "Ni -1.534 -2.719 1.906", "Ni -1.534 -2.719 -1.906", "Al -1.777 3.311 0", "Al 1.817 -2.709 1.884", "Al 1.817 -2.709 -1.884", "Ni -3.17 -0.827 -1.9", "Ni -3.17 -0.827 1.9", "Ni 3.679 1.029 0", "Ni -0.03 1.029 -3.739", "Ni -0.03 1.029 3.739", "Ni 3.469 -0.829 1.914", "Ni 3.469 -0.829 -1.914"]}, "a vacancy on the Al site 2b": {"place in the crystal, Å": [3.281, 0.0, 0.0], "nearest atoms, from there": ["Ni -1.435 0 1.766", "Ni 1.435 0 1.766", "Ni -1.435 0 -1.766", "Ni 1.435 0 -1.766", "Ni 1.619 -1.824 0", "Ni -1.619 1.824 0", "Ni -1.619 -1.824 0", "Ni 1.619 1.824 0", "Al 0 -2.031 1.827", "Al 0 2.031 1.827", "Al 0 -2.031 -1.827", "Al 0 2.031 -1.827", "Ni 3.297 0 0", "Ni -3.297 0 0", "Al 0 0 3.677", "Al 0 0 -3.677", "Ni 0 -3.693 0", "Ni 0 3.693 0", "Al 3.265 -1.623 -1.856", "Al -3.265 1.623 -1.856", "Al 3.265 -1.623 1.856", "Al -3.265 -1.623 1.856", "Al 3.265 1.623 1.856", "Al -3.265 1.623 1.856", "Al 3.265 1.623 -1.856", "Al -3.265 -1.623 -1.856"]}, "a vacancy on the Al site 4j": {"place in the crystal, Å": [3.281, -2.067, 1.866], "nearest atoms, from there": ["Ni 1.721 -1.574 0", "Ni -1.721 -1.574 0", "Ni 0 -1.614 -1.847", "Ni 0 -1.614 1.847", "Ni -1.622 0.206 1.841", "Ni 1.622 0.206 -1.841", "Ni -1.622 0.206 -1.841", "Ni 1.622 0.206 1.841", "Ni -1.503 2.064 0", "Ni 1.503 2.064 0", "Al 0 2.012 1.814", "Al 0 2.012 -1.814", "Al 0 -3.284 0", "Al 3.274 0.42 0", "Al -3.274 0.42 0", "Al 0 -0.003 3.718", "Al 0 -0.003 -3.718", "Al -3.259 -1.633 1.847", "Al 3.259 -1.633 -1.847", "Al -3.259 -1.633 -1.847", "Al 3.259 -1.633 1.847", "Al 0 4.108 0", "Ni 1.631 -3.488 -1.865", "Ni -1.631 -3.488 -1.865", "Ni 1.631 -3.488 1.865", "Ni -1.631 -3.488 1.865"]}, "a vacancy on the Ni site 2a": {"place in the crystal, Å": [0.0, 0.0, 0.0], "nearest atoms, from there": ["Al 0 1.585 -1.832", "Al 0 -1.585 1.832", "Al 0 1.585 1.832", "Al 0 -1.585 -1.832", "Ni -1.62 -1.83 0", "Ni 1.62 1.83 0", "Ni 1.62 -1.83 0", "Ni -1.62 1.83 0", "Ni -1.841 0 -1.898", "Ni 1.841 0 1.898", "Ni -1.841 0 1.898", "Ni 1.841 0 -1.898", "Al 3.273 0 0", "Al -3.273 0 0", "Al 0 -3.68 0", "Al 0 3.68 0", "Ni 0 0 3.72", "Ni 0 0 -3.72", "Al -3.282 -2.06 -1.862", "Al -3.282 2.06 -1.862", "Al 3.282 -2.06 1.862", "Al 3.282 2.06 1.862", "Al -3.282 -2.06 1.862", "Al -3.282 2.06 1.862", "Al 3.282 -2.06 -1.862", "Al 3.282 2.06 -1.862"]}, "a vacancy on the Ni site 4e": {"place in the crystal, Å": [1.64, 1.853, 0.0], "nearest atoms, from there": ["Al 1.51 -1.818 0", "Al -1.51 1.818 0", "Ni -1.574 -1.837 0", "Ni 1.574 1.837 0", "Al -1.57 -0.213 -1.842", "Al 1.57 0.213 1.842", "Al -1.57 -0.213 1.842", "Al 1.57 0.213 -1.842", "Ni -0.178 1.907 -1.931", "Ni 0.178 -1.907 1.931", "Ni -0.178 1.907 1.931", "Ni 0.178 -1.907 -1.931", "Ni 3.227 -0.011 0", "Ni -3.227 0.011 0", "Ni -0.011 -3.725 0", "Ni 0.011 3.725 0", "Ni 0 0 3.73", "Ni 0 0 -3.73", "Ni -3.064 1.842 -1.835", "Ni 3.064 -1.842 1.835", "Ni -3.064 1.842 1.835", "Ni 3.064 -1.842 -1.835", "Al 1.638 3.501 -1.871", "Al -1.638 -3.501 1.871", "Al 1.638 3.501 1.871", "Al -1.638 -3.501 -1.871"]}, "a vacancy on the Ni site 4h": {"place in the crystal, Å": [1.812, 0.0, 1.866], "nearest atoms, from there": ["Al 1.289 0 1.754", "Al 1.289 0 -1.754", "Al -1.666 -1.576 0", "Al -1.666 1.576 0", "Al 1.432 -2.091 0", "Al 1.432 2.091 0", "Ni -1.748 0 1.88", "Ni -1.748 0 -1.88", "Ni -0.17 1.926 1.916", "Ni -0.17 -1.926 1.916", "Ni -0.17 1.926 -1.916", "Ni -0.17 -1.926 -1.916", "Ni 2.905 0 0", "Ni -3.546 0 0", "Ni -0.35 -3.716 0", "Ni -0.35 3.716 0", "Ni 0.002 0 3.734", "Ni 0.002 0 -3.734", "Ni 3.062 1.827 1.848", "Ni 3.062 -1.827 -1.848", "Ni 3.062 1.827 -1.848", "Ni 3.062 -1.827 1.848", "Ni -3.413 -1.838 1.847", "Ni -3.413 -1.838 -1.847", "Ni -3.413 1.838 -1.847", "Ni -3.413 1.838 1.847"]}, "Al on the Ni site 2a": {"place in the crystal, Å": [0.0, 0.0, 0.0], "nearest atoms, from there": ["Al 0 0 0", "Ni -1.556 -1.866 0", "Ni 1.556 1.866 0", "Ni 1.556 -1.866 0", "Ni -1.556 1.866 0", "Ni -1.767 0 -1.887", "Ni 1.767 0 1.887", "Ni -1.767 0 1.887", "Ni 1.767 0 -1.887", "Al 0 1.729 -1.968", "Al 0 -1.729 1.968", "Al 0 1.729 1.968", "Al 0 -1.729 -1.968", "Al 3.24 0 0", "Al -3.24 0 0", "Al 0 -3.748 0", "Al 0 3.748 0", "Ni 0 0 3.753", "Ni 0 0 -3.753", "Al -3.262 -2.065 -1.856", "Al -3.262 2.065 -1.856", "Al 3.262 -2.065 1.856", "Al 3.262 2.065 1.856", "Al -3.262 -2.065 1.856", "Al -3.262 2.065 1.856", "Al 3.262 -2.065 -1.856", "Al 3.262 2.065 -1.856"]}, "Al on the Ni site 4e": {"place in the crystal, Å": [1.64, 1.853, 0.0], "nearest atoms, from there": ["Al 0 0 0", "Ni -1.638 -1.794 0", "Ni 1.638 1.794 0", "Ni -0.208 1.795 -1.833", "Ni 0.208 -1.795 1.833", "Ni -0.208 1.795 1.833", "Ni 0.208 -1.795 -1.833", "Al 1.765 -1.934 0", "Al -1.765 1.934 0", "Al -1.745 -0.22 -1.945", "Al 1.745 0.22 1.945", "Al -1.745 -0.22 1.945", "Al 1.745 0.22 -1.945", "Ni 3.298 -0.004 0", "Ni -3.298 0.004 0", "Ni 0 -3.686 0", "Ni 0 3.686 0", "Ni 0 0 3.722", "Ni 0 0 -3.722", "Ni -3.126 1.87 -1.898", "Ni 3.126 -1.87 1.898", "Ni -3.126 1.87 1.898", "Ni 3.126 -1.87 -1.898", "Al 1.619 3.467 -1.864", "Al -1.619 -3.467 1.864", "Al 1.619 3.467 1.864", "Al -1.619 -3.467 -1.864"]}, "Al on the Ni site 4h": {"place in the crystal, Å": [1.812, 0.0, 1.866], "nearest atoms, from there": ["Al -0.151 0 0", "Al 1.578 0 1.913", "Al 1.578 0 -1.913", "Ni -0.148 1.83 1.801", "Ni -0.148 -1.83 1.801", "Ni -0.148 1.83 -1.801", "Ni -0.148 -1.83 -1.801", "Ni -1.844 0 1.802", "Ni -1.844 0 -1.802", "Al 1.556 -2.124 0", "Al 1.556 2.124 0", "Al -1.966 -1.763 0", "Al -1.966 1.763 0", "Ni 2.944 0 0", "Ni -3.659 0 0", "Ni 0.008 0 3.697", "Ni 0.008 0 -3.697", "Ni -0.339 -3.704 0", "Ni -0.339 3.704 0", "Ni 3.133 1.876 1.881", "Ni 3.133 -1.876 -1.881", "Ni 3.133 1.876 -1.881", "Ni 3.133 -1.876 1.881", "Ni -3.479 -1.867 1.89", "Ni -3.479 -1.867 -1.89", "Ni -3.479 1.867 -1.89", "Ni -3.479 1.867 1.89"]}, "Ni on the Al site 2b": {"place in the crystal, Å": [3.281, 0.0, 0.0], "nearest atoms, from there": ["Ni 0 0 0", "Ni -1.529 0 1.849", "Ni 1.529 0 1.849", "Ni -1.529 0 -1.849", "Ni 1.529 0 -1.849", "Ni 1.68 -1.832 0", "Ni -1.68 1.832 0", "Ni -1.68 -1.832 0", "Ni 1.68 1.832 0", "Al 0 -1.987 1.79", "Al 0 1.987 1.79", "Al 0 -1.987 -1.79", "Al 0 1.987 -1.79", "Ni 3.326 0 0", "Ni -3.326 0 0", "Ni 0 -3.687 0", "Ni 0 3.687 0", "Al 0 0 3.697", "Al 0 0 -3.697", "Al 3.296 -1.644 -1.866", "Al -3.296 1.644 -1.866", "Al 3.296 -1.644 1.866", "Al -3.296 -1.644 1.866", "Al 3.296 1.644 1.866", "Al -3.296 1.644 1.866", "Al 3.296 1.644 -1.866", "Al -3.296 -1.644 -1.866"]}, "Ni on the Al site 4j": {"place in the crystal, Å": [3.281, -2.067, 1.866], "nearest atoms, from there": ["Ni 0 0.135 0", "Ni 1.761 -1.598 0", "Ni -1.761 -1.598 0", "Ni 0 -1.612 -1.848", "Ni 0 -1.612 1.848", "Ni -1.656 0.2 1.852", "Ni 1.656 0.2 -1.852", "Ni -1.656 0.2 -1.852", "Ni 1.656 0.2 1.852", "Ni -1.541 2.09 0", "Ni 1.541 2.09 0", "Al 0 1.999 1.8", "Al 0 1.999 -1.8", "Al 0 -3.281 0", "Al 3.287 0.418 0", "Al -3.287 0.418 0", "Al 0 -0.003 3.725", "Al 0 -0.003 -3.725", "Al -3.276 -1.643 1.857", "Al 3.276 -1.643 -1.857", "Al -3.276 -1.643 -1.857", "Al 3.276 -1.643 1.857", "Al 0 4.123 0", "Ni 1.631 -3.488 -1.864", "Ni -1.631 -3.488 -1.864", "Ni 1.631 -3.488 1.864", "Ni -1.631 -3.488 1.864"]}}, "run_times": ["r²SCAN relaxation of the perfect crystal (8 atoms): 43 s on 8 vCPUs (Intel Xeon).", "r²SCAN relaxations from several starts, without symmetry, in the DFT code, 14 runs (63 to 65 atoms): 483 to 2,121 s each on 16 vCPUs (AMD EPYC, Intel Xeon).", "r²SCAN relaxation, 15 runs (191 to 193 atoms): 140 to 716 s each on 16 vCPUs (AMD EPYC, Intel Xeon).", "r²SCAN search for lower electronic states in the DFT code, 12 runs (63 to 65 atoms): 399 to 693 s each on 16 vCPUs (AMD EPYC, Intel Xeon).", "PBEsol stresses of the perfect crystal, for its volume, in the DFT code (8 atoms): 118 s on 8 vCPUs (Intel Xeon).", "PBEsol search for lower electronic states in the DFT code, 12 runs (63 to 65 atoms): 140 to 441 s each on 16 vCPUs (AMD EPYC, Intel Xeon).", "RPBE stresses of the perfect crystal, for its volume, in the DFT code (8 atoms): 117 s on 8 vCPUs (Intel Xeon).", "RPBE search for lower electronic states in the DFT code, 12 runs (63 to 65 atoms): 164 to 343 s each on 16 vCPUs (AMD EPYC).", "r²SCAN residual resistivity in the DFT code, 34 runs (63 to 193 atoms): 86 to 1,026 s each on 16 vCPUs (AMD EPYC).", "PBEsol residual resistivity in the DFT code, 12 runs (191 to 193 atoms): 332 to 796 s each on 16 vCPUs (AMD EPYC).", "RPBE residual resistivity in the DFT code, 12 runs (191 to 193 atoms): 397 to 899 s each on 16 vCPUs (AMD EPYC, Intel Xeon).", "LAK stresses of the perfect crystal, for its volume, in the DFT code (8 atoms): 35 s on 8 vCPUs (AMD EPYC).", "LAK residual resistivity in the DFT code, in which at least one calculation stopped for want of memory, 2 runs: 325 to 776 s each on 16 vCPUs (AMD EPYC, Intel Xeon).", "LAK residual resistivity in the DFT code (193 atoms): 36 s on one H100.", "r²SCAN single point on the perfect supercell in the DFT code, 2 runs (64 to 192 atoms): 22 to 80 s each on 16 vCPUs (AMD EPYC).", "PBEsol single point on the perfect supercell in the DFT code (192 atoms): 76 s on 16 vCPUs (AMD EPYC).", "RPBE single point on the perfect supercell in the DFT code (192 atoms): 80 s on 16 vCPUs (AMD EPYC).", "r²SCAN stresses of the perfect crystal, for its volume, in the DFT code (8 atoms): 92 s on 8 vCPUs (AMD EPYC).", "LAK residual resistivity in the DFT code (193 atoms): 40 s on one H200.", "LAK residual resistivity in the DFT code, 10 runs (191 to 192 atoms): 384 to 834 s each on 16 vCPUs (AMD EPYC)."]}